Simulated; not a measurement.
{"formula": "C20H28Cu3N4O16", "space_group": "P-1", "property": "band gap", "method": {"name": "HSE06, without phonons or spin–orbit coupling", "program": "dft", "known_error": "In our tests on nine magnetic oxides of copper, HSE06's gap was always wider than the measured one, by 1.4 eV on average."}, "notes": ["The least direct gap is taken within one spin.", "Excitations within a partly filled d shell can absorb light far below this gap.", "Coordinates of k are in the reciprocal axes of the conventional cell.", "The remaining notes are on the crystal's structure and ground state.", "r²SCAN binds monovalent Cu in oxides too weakly against divalent Cu and the metal, by about 0.1 eV for each Cu atom in our test against measurement. So it makes Cu₂O unstable against CuO and Cu, though the real one is stable.", "r²SCAN+rVV10 can choose the wrong magnetic order, or give one to a crystal that really has none."], "caution": "The crystal's structure or ground state is in some doubt; see the notes after the results.", "values": {"band_gap_eV": 4.0, "gap_type": "indirect, but nearly direct", "valence_top_at": "zone-boundary point k = (0, 0.5, −0.5)", "conduction_bottom_at": "Γ", "least_direct_gap_eV": 4.02, "least_direct_gap_at": "zone-boundary point k = (0, 0.5, −0.5)", "sizes_of_the_largest_moments_within_atomic_spheres_μB": {"Cu": 0.77}}, "structure": {"cell": {"a": 7.559, "b": 8.784, "c": 10.204, "alpha": 98.8, "beta": 90.23, "gamma": 100.88}, "sites": [["N", "2i", 0.0003, 0.5928, 0.314], ["N", "2i", 0.3706, 0.7645, 0.3137], ["H", "2i", 0.0278, 0.1874, 0.7319], ["H", "2i", 0.0627, 0.452, 0.7764], ["H", "2i", 0.0695, 0.4757, 0.6237], ["H", "2i", 0.1003, 0.9536, 0.5026], ["H", "2i", 0.1501, 0.2441, 0.5939], ["H", "2i", 0.1536, 0.7737, 0.5251], ["H", "2i", 0.265, 0.0373, 0.8136], ["H", "2i", 0.2802, 0.5375, 0.9549], ["H", "2i", 0.2848, 0.7941, 0.966], ["H", "2i", 0.3192, 0.1339, 0.4172], ["H", "2i", 0.3752, 0.9336, 0.0724], ["H", "2i", 0.3685, 0.5785, 0.8216], ["H", "2i", 0.3947, 0.8103, 0.7041], ["H", "2i", 0.4276, 0.3074, 0.8021], ["Cu", "1a", 0, 0, 0], ["Cu", "2i", 0.2484, 0.5449, 0.3152], ["C", "2i", 0.0225, 0.2438, 0.6443], ["C", "2i", 0.1034, 0.2328, 0.2053], ["C", "2i", 0.1328, 0.8456, 0.45], ["C", "2i", 0.1667, 0.3012, 0.0783], ["C", "2i", 0.3011, 0.8849, 0.3764], ["C", "2i", 0.3873, 0.0554, 0.7598], ["C", "2i", 0.3817, 0.0396, 0.3693], ["C", "2i", 0.444, 0.524, 0.5612], ["C", "2i", 0.4607, 0.9299, 0.6989], ["C", "2i", 0.4771, 0.2062, 0.753], ["O", "2i", 0.0295, 0.0899, 0.1887], ["O", "2i", 0.1312, 0.2071, 0.9708], ["O", "2i", 0.1292, 0.3199, 0.3155], ["O", "2i", 0.2465, 0.4405, 0.0908], ["O", "2i", 0.2764, 0.6015, 0.8842], ["O", "2i", 0.2764, 0.9007, 0.0081], ["O", "2i", 0.2971, 0.5613, 0.5405], ["O", "2i", 0.4883, 0.4777, 0.3253]], "relaxed_in": "r²SCAN+rVV10", "starting_structure": "a measured one from the Crystallography Open Database"}, "ground_state": {"method": "r²SCAN+rVV10", "program": "dft", "energy_above_hull_meV_per_atom": 167, "band_gap_eV": 1.41, "magnetic_order": "ferrimagnetic", "kind_of_order_is_decided_in_this_method": false}, "notes_on_the_results": {"notes": ["Both edges belong to the minority spin.", "The remaining notes are on the crystal's structure and ground state.", "The magnetic order is undecided, since the lowest states are too close to rank with confidence."]}, "run_times": {"this_property": ["HSE06 single point with band energies (71 atoms, 12 k-points, bands at 8 k-points, spin-polarised): 1.7 min on 32 vCPUs (AMD EPYC)."]}}